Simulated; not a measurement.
{"property": "XPS core-level shifts at a defect", "host": "diamond", "formula": "C", "space_group": "Fd-3m", "defect": "N on a site of C", "symbol": "N_C(-1)", "charge": -1, "series": ["Core-level shifts of N in diamond", "Core-level shifts of the host's atoms around a guest on a site of C in diamond"], "method": "Every value is calculated by DFT, and not measured, in the plane-wave PAW program VASP 6.6.1. The cell has 216 sites, on a lattice from r²SCAN in our DFT code, with one mean-value k-point, a cutoff of 410 eV and the PAW files C and N. The start is the lowest state of this charge in an earlier search of many sites, shapes and spins, in r²SCAN and HSE06. Its relaxation is in the meta-GGA r²SCAN, as a closed shell. That state's bonds, charges and core levels are used to choose at most three atoms, within 5.5 Å of the defect. On that structure, r²SCAN, the screened hybrid HSE06 and the GGA PBEsol give each one's binding energy as the difference of two total energies (ΔSCF), without and with a whole core hole. Its electron leaves the cell, the valence electrons relax, and the atoms and the other core electrons are held. The hole has no spin, and there is no spin–orbit coupling. Such an energy holds a constant of the PAW file, so only its shift is given, from a reference in the same supercell. Our own code aligns each cell with the perfect one by its far atoms' core levels, and takes out the potential of a charged defect's images, as Kumagai and Oba's point charges (Phys. Rev. B 89, 195205) in the crystal's calculated static permittivity. The warm-ups start from neutral atoms' density, which in a charged cell draws a harmless warning from VASP's mixer (BRMIX).", "definitions": "A positive shift is to a higher binding energy. It's that between two peaks of one sample, with one Fermi level, in the limit of few defects. A defect that moves the Fermi level also moves all the peaks together, which isn't counted. A charged defect's own potential is counted, with no screening by free carriers or by a nearby defect of the other sign. The initial-state part is from the Kohn–Sham core level in the ground state, and the screening part is the rest, which is negative where the electrons screen the hole better than at the reference. The final state is the one that an SCF with a closed shell reached, and there are no satellites, widths or intensities. Few atoms lie beside a dilute defect, so a shift doesn't show that its peak could be seen. A small v is a vacancy.", "lab_check": "This method missed its lab check, whose mark was a mean miss of 25%. On 36 shifts of a host's atom with one or two known bonds changed, r²SCAN's mean miss was 0.63 eV, or 56% of the measured shifts' mean size (59% in HSE06 and 52% in PBEsol). Of the 34 that were measured at 0.3 eV or more, it gave 33 the right sign and 1 almost no shift, but it gave the smaller shift of Si–H in silicon the wrong sign. All are lines of O, C, Si, Ge or As, so no metal's line was checked, and none was measured at a lone defect in a bulk crystal. They are of the same bond at a surface, at an interface or in a film, where its strain, screening and charge differ. Our shift was too large in 13 of the 14 where our defect was charged (mostly O–H), and too small in 15 of the 22 where it was neutral. On 6 shifts between two forms of a guest, mostly in heavily doped or implanted samples, r²SCAN's mean miss was 2.55 eV (89%), with every sign right. Most of that miss is from two shifts in SiO₂ between forms of opposite charge, which it made about 2.5 times too large.", "known_error": "In our tests in r²SCAN, a cell about twice as large moved 35 shifts at 16 charged defects by a mean 0.02 eV (1.5% of their mean size) and at most 0.08, and 12 shifts at 6 neutral ones by a mean 0.04 eV (6%) and at most 0.15, at a deep defect in silicon. A cutoff of 600 eV with harder PAW files for the light elements moved 20 shifts by a mean 0.01 eV (0.7%). Like atoms' core levels in the perfect cells differ by up to 0.04 eV, and mostly by under 0.01, so a shift of under 0.1 eV means little. Searching 61 defects again, with three times the random moves, found a lower state at 7 of their 183 stable charges (4%).", "notes": ["With one k-point, atoms that should be alike beside a deep defect in silicon can differ in their places and shifts, and the most shifted of them is the one given. This host has shown the same error."], "lines": [{"line": "N 1s", "atom": "N1", "which": "the defect's own N", "neighbours_in_r²SCAN": "3 C at 1.44 Å", "against": "the line of N_C(+1) in the same crystal", "shift_eV": {"r²SCAN": -5.0, "HSE06": -5.26, "PBEsol": -4.92}, "agreement_between_methods": "The three methods agree on the sign. They span 0.34 eV, or 7% of their mean size.", "parts_in_r²SCAN_eV": {"initial_state": -5.49, "screening": 0.49}, "alignment_and_images_included_in_r²SCAN_eV": -1.25, "reference_sites_in_r²SCAN": [{"neighbours": "4 C at 1.56 Å"}]}, {"line": "C 1s", "atom": "C4", "which": "the C whose bonds the defect changes most, or one of several such, which is on or near a site of its own, 1.4 Å from the nearest part of the defect", "neighbours_in_r²SCAN": "1 N at 1.44 Å and 3 C at 1.52 to 1.56 Å", "against": "the line of C in the perfect crystal", "shift_eV": {"r²SCAN": 0.06, "HSE06": 0.04, "PBEsol": 0.03}, "agreement_between_methods": "The three methods agree that it's within 0.1 eV of zero. They span 0.03 eV.", "parts_in_r²SCAN_eV": {"initial_state": 0.02, "screening": 0.04}, "alignment_and_images_included_in_r²SCAN_eV": -0.6, "reference_sites_in_r²SCAN": [{"neighbours": "4 C at 1.54 Å"}]}, {"line": "C 1s", "atom": "C5", "which": "of the C at and around the defect, the one with the largest initial-state shift, which is on or near a site of its own, 2.2 Å from the nearest part of the defect", "neighbours_in_r²SCAN": "3 C at 1.45 to 1.46 Å", "against": "the line of C in the perfect crystal", "shift_eV": {"r²SCAN": -4.91, "HSE06": -5.17, "PBEsol": -4.69}, "agreement_between_methods": "The three methods agree on the sign. They span 0.48 eV, or 10% of their mean size.", "parts_in_r²SCAN_eV": {"initial_state": -4.47, "screening": -0.44}, "alignment_and_images_included_in_r²SCAN_eV": -0.59, "reference_sites_in_r²SCAN": [{"neighbours": "4 C at 1.54 Å"}]}], "structure_in_r²SCAN": {"shape": "One N lies 0.35 Å from a 4-fold site of C, with 3 C at 1.44 Å.", "largest_force_eV_per_Å": 0.02, "triplet_above_the_closed_shell_at_this_structure_and_k_point_eV": 1.28, "nearest_and_most_shifted_atoms": {"columns": "atom, x, y and z (Å from the defect's middle), and initial-state shift (eV; C 1s and N 1s) from its own site in the perfect crystal, or for one of the defect's own atoms from its reference", "rows": ["N1 0.000 0.000 0.000 -5.49", "C2 -0.713 -0.717 1.025 +0.02", "C3 -0.713 1.025 -0.717 +0.02", "C4 1.030 -0.716 -0.716 +0.02", "C5 1.265 1.255 1.255 -4.47", "C6 -1.611 0.190 -1.615 -0.74", "C7 -1.611 -1.615 0.190 -0.74", "C8 0.195 -1.615 -1.615 -0.73", "C9 -1.558 1.954 0.204 -0.56", "C10 -1.558 0.204 1.954 -0.56", "C11 0.209 -1.561 1.954 -0.56", "C12 0.209 1.954 -1.562 -0.56", "C13 1.959 -1.561 0.205 -0.56", "C14 1.959 0.205 -1.561 -0.56", "C15 -2.486 -0.703 -0.703 -0.57", "C16 -0.698 -2.491 -0.703 -0.56", "C17 0.254 1.997 1.997 -1.43", "C18 2.003 0.249 1.997 -1.45", "C19 2.003 1.998 0.248 -1.45", "C20 1.099 2.855 -0.672 -0.84", "C21 1.096 2.899 2.899 -1.10", "C22 2.905 1.091 2.901 -1.13", "C23 2.905 2.901 1.091 -1.13"]}, "references": {"N_C(+1)": "One N lies on a 4-fold site of C, with 4 C at 1.56 Å."}, "primitive_cell_Å": ["0.0000 1.7799 -1.7799", "-1.7799 -1.7799 0.0000", "0.0000 1.7799 1.7799"], "supercell_matrix": [[-3, 0, 3], [-3, 0, -3], [-3, -6, -3]], "nearest_image_Å": 10.7}, "run_times": ["r²SCAN relaxation in VASP, with core levels and a triplet's single point, 2 runs (216 atoms): 276 to 283 s each on 16 vCPUs (AMD EPYC).", "r²SCAN relaxation of the perfect cell in VASP, with core levels and Bader charges (216 atoms): 156 s on 16 vCPUs (AMD EPYC).", "r²SCAN single point in VASP, and its Bader charges in critic2 (216 atoms): 141 s on 16 vCPUs (AMD EPYC).", "r²SCAN single points without a core hole and with each, in VASP, from a semilocal warm-up, 3 runs (216 atoms): 201 to 420 s each on 16 vCPUs (AMD EPYC).", "HSE06 single point without a core hole, in VASP, from a semilocal warm-up, 3 runs (216 atoms): 335 to 394 s each on 16 vCPUs (AMD EPYC).", "HSE06 single point with a core hole, in VASP, from a semilocal warm-up, 5 runs (216 atoms): 319 to 426 s each on 16 vCPUs (AMD EPYC).", "PBEsol single points without a core hole and with each, in VASP, from a semilocal warm-up, 3 runs (216 atoms): 156 to 247 s each on 16 vCPUs (AMD EPYC).", "PBEsol single point without a core hole, in VASP, from a semilocal warm-up (216 atoms): 80 s on 16 vCPUs (AMD EPYC)."]}